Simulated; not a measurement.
{"fragment": "H2", "formula": "H2", "covered_by": "C6H6*, 3 in the cell, or 1.8 a nm²", "abbreviations": {"C6H6": "benzene, C6H6"}, "face": "Mo(321)", "about": "Part of a network of reactions for the thermal atomic layer deposition of Mo on itself. The slab was cut from the crystal at rev-vdW-DF2's lattice (a = 3.149 Å), and is 8.2 Å thick, with its lowest 45% of atoms held. It has narrow (110) terraces, between close-packed steps. In rev-vdW-DF2's tests of this slab with Cl, CO and an adatom, a finer k-mesh than the energies' moved an energy of adsorption by up to 0.02 eV (0.9%), a wider cell (where the site was the same) by 0.010 eV (0.5%), and more held layers by 0.007 eV (0.4%), where the percentages are of those energies' mean size.", "method": "Plane-wave PAW DFT in our DFT code. rev-vdW-DF2 made the structures and vibrations, from starts that learned potentials proposed, and r²SCAN+rVV10, optB88-vdW and RPBE are single points on those structures. optB88-vdW is close kin to rev-vdW-DF2, so their agreement shows little. RPBE has no dispersion, so it binds large fragments too weakly, to the slab and to each other. A star marks what is adsorbed. Energies are electronic, with no zero-point energy unless they say so. PET-MAD ran with D3 dispersion. The slab is Mo99, with its lowest 45 atoms held, in a cell of 1.67 nm² by 25 Å, with a dipole correction. Its k-mesh is 2×2 shifted for structures and 2×2 shifted for energies, which are extrapolated from a Gaussian smearing of 0.2 eV. Each energy had a search for lower electronic states. rev-vdW-DF2's also tested for a magnet, and the other methods have spin only where it found one. In a bond or a structure the slab's atoms are marked (s) and the layer's (l), and z is from the slab's highest atom under the layer alone. Atoms count as bonded within 1.22 times the sum of their covalent radii plus 0.1 Å, and hollows of different stacking aren't told apart. Wavenumbers are with the slab held still, so by the reduced mass the stretch of a bond to one of its atoms is too low, by up to about half where that atom is much the lighter. The layer is held still too, so the stretch of a heavy atom's bond to one of its light atoms can be several times too low. The layer's copies are spectators, and whatever the equation names is added to them. Every structure has that same count, which stay whole on the slab but are arranged anew, and its energy is taken against the layer alone, as its own search arranged it, which needn't be the lowest way. What is added can squeeze the spectators into the rest of a small cell, which can cost more than on a wide face at this coverage. Only a metal atom that is added, bare or in a complex, may bond to spectators, and not if one of its ligands is their like. Any other bond to one counts as another species, and so as another step. Whether such a layer would form, or last at a process's temperature, isn't tested here.", "the_layer_alone_in_rev-vdW-DF2": {"copies_by_their_bonds": {"C to 1 Mo (×2); C to 2 Mo (×4)": 3}}, "known_errors": ["Against 9 binding energies of H, O and small molecules on Ru, Rh and Ir, derived from measurements, the mean absolute error was 0.33 eV (29% of the mean size) in rev-vdW-DF2, 0.49 (43%) in r²SCAN+rVV10, 0.33 (29%) in optB88-vdW and 0.29 (25%) in RPBE. In rev-vdW-DF2, all of them were too strong. RPBE's error is mostly that of NH₃ and two alkanes, which it binds too weakly or not at all. In rev-vdW-DF2, 7 differences between them of over 0.2 eV (0.61 on average) were 25% off, and 100% had the right sign. So rev-vdW-DF2 missed our pass mark (0.2 eV and 25%, with differences under 50% off and 85% right in sign). Trends between faces are barely tested. No measured case had a halogen, a precursor or a large ligand, or was on Mo or a compound.", "That check is of clean faces. Among spectators only two values were checked, water's binding among O on Ru and CO's barrier to burning among O on Rh (with 0.44 of a layer, against the measured 0.5), and the mean absolute error was 0.18 eV (20% of the mean size) in rev-vdW-DF2, 0.33 (37%) in r²SCAN+rVV10, 0.18 (21%) in optB88-vdW and 0.27 (30%) in RPBE. These are too few for a pass.", "A lower arrangement may exist. A fragment that is no step's reactant has seldom had such a start.", "Of 161 random states and tops on covered faces, a search twice as long from another seed found one lower by over 0.1 eV for 29 (18%), by 1.12 eV at most, and only a higher one for 25. It found one for 1 of the 2 that had none.", "In 14 random cases with no spin in the narrower cells, VASP's r²SCAN+rVV10 gave the saddles' heights over their two ends within 0.008 eV of this program's on average (1.0% of their mean size), and 0.04 eV at worst."], "search": "The learned potential PET-MAD relaxed 56 starts, and then 32 changes to the lowest. The starts brought the free molecule down onto the layer or into a hole in it, or took its poses from the clean face, so a lower form may lie behind a barrier. Some were set aside, as it broke up (7 starts). Another learned potential relaxed the lowest again. DFT relaxed 5 of the proposed structures.", "reaction": "H2(g) → H2*", "its_energy_eV": {"covered": {"rev-vdW-DF2": -0.32, "r²SCAN+rVV10": -0.41, "optB88-vdW": -0.27, "RPBE": -0.04, "range": "0.37 eV, 142% of their mean size (0.14 eV without RPBE)", "signs": "agree"}, "clean": {"rev-vdW-DF2": -0.44, "r²SCAN+rVV10": -0.57, "optB88-vdW": -0.41, "RPBE": -0.27}}, "rise_from_the_clean_face_eV": {"rev-vdW-DF2": 0.12, "r²SCAN+rVV10": 0.16, "optB88-vdW": 0.14, "RPBE": 0.24, "range": "0.12 eV, 73% of their mean size (0.04 eV without RPBE)", "signs": "agree"}, "entrance": "PET-MAD pressed the molecule through the layer onto the slab and lifted it off in several ways, and DFT relaxed only the highest point of the lowest one or two, with the height of its centre held and springs that keep its bonds from stretching far, which can raise it. A point whose layer then moved by over 0.8 Å is passed over, so the easiest way in may be lower. It lay 5.2 Å from the slab, and at -0.05 eV against the free molecule in rev-vdW-DF2. So no clear barrier over the gas was seen, but the potential may hide one further in. The layer moved by up to 0.3 Å in that relaxation, so a point further in may lie higher.", "in_rev-vdW-DF2": {"bonded": "H to 1 Mo (×2)", "bonded_on_the_clean_face": "H to 1 Mo (×2)", "bonds_to_the_slab_Å": {"H1–Mo(s)": [1.89], "H2–Mo(s)": [1.91]}, "own_bonds_Å": {"H1–H2": 0.89}, "bader_charge_e": -0.19, "bader_charges_e": {"H1": -0.13, "H2": -0.06}, "work_function_eV": {"the_layer_alone": 3.59, "with_it": 3.58}, "wavenumbers_cm-1": "260 357 516 835 1508 2352", "to_the_nearest_spectators_Å": ["H1–H(l) 2.35", "H1–H(l) 2.43", "H2–H(l) 3.03"], "structure_Å": "H1 0.00 0.00 1.03; H2 0.66 -0.48 0.67; Mo(s) -0.17 0.38 -0.82; H(l) 1.43 1.58 2.02; H(l) -1.70 -1.50 1.90; H(l) 1.87 -2.47 2.62"}, "notes": ["Some of the clean face's values are from a cell of another width."], "doubts": ["Some of these results are doubtful; see the notes after them."], "notes_on_the_results": {"doubts": ["On PET-MAD 7 of 56 starts of H2* broke up, so it may split where it reaches the slab, as most of those starts put it in a ready hole in the layer. Its state is only the lowest that stayed whole.", "On PET-MAD 8 of 40 starts of H2* on the clean face broke up, so it may split as it lands. Its state is only the lowest that stayed whole."]}, "run_times": ["a search for a fragment's layers with the learned potential PET-MAD (207 atoms): 6,317 s on 16 vCPUs (AMD EPYC).", "anneals by molecular dynamics, and relaxations with a learned potential, and not DFT (135 atoms): 112 s on one shared H100.", "relaxations with a learned potential, and not DFT, 2 runs (135 to 137 atoms): 1 s each on one shared H100.", "rev-vdW-DF2 relaxation of a slab in our DFT code, 10 runs (135 to 137 atoms): 248 to 854 s each on 16 vCPUs (AMD EPYC, Intel Xeon).", "rev-vdW-DF2 single point on a slab in our DFT code, with a search for lower electronic states, 5 runs (135 to 137 atoms): 89 to 1,519 s each on 16 vCPUs (AMD EPYC, Intel Xeon).", "a search for a fragment's poses with the learned potential PET-MAD (101 atoms): 301 s on 16 vCPUs (Intel Xeon).", "a search for a fragment's poses among spectators with the learned potential PET-MAD (137 atoms): 613 s on 16 vCPUs (Intel Xeon).", "r²SCAN+rVV10 single point on a slab in our DFT code, with a search for lower electronic states, 3 runs (135 to 137 atoms): 274 to 301 s each on 16 vCPUs (AMD EPYC).", "optB88-vdW single point on a slab in our DFT code, with a search for lower electronic states, 3 runs (135 to 137 atoms): 80 to 164 s each on 16 vCPUs (AMD EPYC, Intel Xeon).", "RPBE single point on a slab in our DFT code, with a search for lower electronic states, 3 runs (135 to 137 atoms): 63 to 148 s each on 16 vCPUs (AMD EPYC, Intel Xeon).", "rev-vdW-DF2 force constants of an adsorbate by finite differences in our DFT code (137 atoms): 349 s on 16 vCPUs (AMD EPYC).", "rev-vdW-DF2 relaxation with a molecule's height held in our DFT code, with the learned potential PET-MAD choosing the steps, 2 runs (137 atoms): 328 to 632 s each on 16 vCPUs (Intel Xeon)."]}